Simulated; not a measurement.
{"molecule": "Ti(NH2)", "what": "The cross section and rate for the ionisation of amidotitanium by electrons, with its polarisability, in the gas", "formula": "H2NTi", "ligands": {"NH2": "amido"}, "about": "Each species is calculated as one molecule in vacuum, in its lowest form found. Molecules are chosen to fill series, and some have never been made.", "series": ["The ions of M(NH2), in the gas", "The ions of TiX, in the gas", "The ions of TiFₙ(NH2), in the gas", "The ions of TiClₙ(NH2), in the gas", "The ions of Ti(NH2)ₙ, in the gas", "The ions of Ti(NH2)(NMe2)ₙ, in the gas"], "method": {"structure": "The lowest form found of the neutral, a quartet, from starts that the learned potential OrbMol-v2 proposed. It was relaxed in ωB97X-D3(BJ), in PySCF.", "cross_section": "The binary-encounter-Bethe (BEB) model of Kim and Rudd (Phys. Rev. A 50, 3954), a formula with no fitted constant, on the binding and kinetic energies of Hartree–Fock orbitals from PySCF 2.15.1. Those are in def2-TZVP. The level with the largest share (95%) of the orbital that ωB97X-D3(BJ)'s ion lacks is moved to ωB97M-V's vertical ionisation energy, as is any that lies above that, and the others keep Hartree–Fock's energies, which are often too deep. The rates depend strongly on those levels, so they're rougher than the peak. It's the total over all the ions that a collision gives, but leaves out excitation followed by autoionisation. Orbitals of like energies are listed together. Atoms beyond Ne have that basis uncontracted, and SBKJC core potentials, after Huo and Kim (Chem. Phys. Lett. 319, 576). Ionisation from those cores is left out.", "on_G₀W₀'s_levels": "The same sum, on ωB97X-D3(BJ)'s orbitals in that basis, with their binding energies from PySCF's G₀W₀ (density-fitted, by analytic continuation), and with no level moved. Each estimates a band of the photoelectron spectrum, without spin–orbit coupling, though beyond about 20 eV a real band often breaks up into satellites. Levels that DFT puts deeper than 40 eV only keep DFT's energies, and are marked so. A level's make-up is Löwdin's, in the free atoms' orbitals. Each spin has levels of its own, which only roughly stand for the ion's multiplets.", "dipole_and_polarisability": "ωB97M-V without its VV10 term, in PySCF, with all electrons in x2c-TZVPPall and diffuse functions. The polarisability is the electronic part alone, from the dipole in small static fields."}, "checks_against_measurements": ["On 1 measured peak cross section of a transition metal's compound, BEB on Hartree–Fock's levels is off by 0.30 Å² (2.0%), but that is too few to judge. BEB on G₀W₀'s levels is off by 9.7%.", "The rates, and the cross sections away from the peak, aren't checked.", "On 23 measured first photoelectron bands of transition metals' compounds (mostly closed shells), G₀W₀ is off by a mean of 0.25 eV (2.6%) and at most 0.7 eV, which passes the limit of 5% that was set beforehand. Their deeper levels aren't checked.", "On 16 measured polarisabilities (of hydrides, halides, three metallocenes and OsO4), ωB97M-V is off by a mean of 0.31 Å³ (3.6%), which passes the limit of 6% that was set beforehand, as do its trends. It had no case like this one, so this counts as unchecked."], "vertical_ionisation_energy_eV": {"ωB97M-V": 6.18, "PBE0-D3(BJ)": 6.33, "r²SCAN-D4": 6.42, "B2GP-PLYP-D3(BJ)": 6.23, "CCSD(T)": 6.3}, "Hartree–Fock_orbitals_[binding_eV,kinetic_eV,electrons]": [[6.2, 10.4, 1, "moved to the ionisation energy"], [9.5, 37.1, 1], [9.8, 38.5, 1], [10.0, 98.3, 1], [10.4, 97.2, 1], [13.1, 44.5, 1], [13.4, 46.0, 1], [16.1, 34.8, 2], [28.6, 50.0, 2], [45.5, 64.6, 3], [50.0, 64.8, 3], [75.8, 36.6, 1], [79.6, 36.7, 1], [421.2, 601.9, 2]], "BEB_cross_section_Å²": {"8 eV": 0.719, "10 eV": 1.42, "12 eV": 2.27, "15 eV": 3.38, "20 eV": 4.87, "30 eV": 6.47, "50 eV": 7.41, "70 eV": 7.45, "100 eV": 7.06, "200 eV": 5.53, "500 eV": 3.27, "1000 eV": 1.99}, "its_peak": {"eV": 61, "Å²": 7.49}, "BEB_rate_coefficient_for_Maxwellian_electrons_m³_per_s": {"kT = 2 eV": {"value": 1.7e-15, "with_the_methods'_highest_and_lowest_ionisation_energies": [1.4e-15, 1.7e-15]}, "kT = 3 eV": {"value": 6.8e-15, "with_the_methods'_highest_and_lowest_ionisation_energies": [6e-15, 6.8e-15]}, "kT = 5 eV": {"value": 2.4e-14, "with_the_methods'_highest_and_lowest_ionisation_energies": [2.3e-14, 2.4e-14]}, "kT = 10 eV": {"value": 7.9e-14, "with_the_methods'_highest_and_lowest_ionisation_energies": [7.6e-14, 7.9e-14]}}, "on_G₀W₀'s_levels": {"G₀W₀_levels_[binding_eV,kinetic_eV,electrons,make-up]": [[6.4, 16.8, 1, "83% Ti 4s"], [6.9, 95.5, 1, "92% Ti 3d"], [7.3, 96.8, 1, "95% Ti 3d"], [9.0, 40.6, 2, "88% N 2p"], [12.1, 47.1, 2, "71% N 2p"], [15.3, 35.5, 2, "64% N 2p, 32% H 1s"], [25.0, 50.9, 2, "61% N 2s, 30% H 1s"], [40.6, 64.2, 3, "99% Ti 3p", "DFT's"], [42.8, 64.5, 3, "99% Ti 3p", "DFT's"], [65.9, 36.4, 1, "99% Ti 3s", "DFT's"], [67.9, 36.6, 1, "99% Ti 3s", "DFT's"], [390.4, 601.4, 2, "100% N 1s", "DFT's"]], "BEB_cross_section_Å²": {"8 eV": 0.598, "10 eV": 1.52, "12 eV": 2.45, "15 eV": 3.73, "20 eV": 5.41, "30 eV": 7.25, "50 eV": 8.44, "70 eV": 8.56, "100 eV": 8.16, "200 eV": 6.43, "500 eV": 3.8, "1000 eV": 2.31}, "its_peak": {"eV": 64, "Å²": 8.58}, "BEB_rate_coefficient_for_Maxwellian_electrons_m³_per_s": {"kT = 2 eV": 1.6e-15, "kT = 3 eV": 7e-15, "kT = 5 eV": 2.6e-14, "kT = 10 eV": 8.8e-14}, "agreement": "Its first level, at 6.36 eV, is 3% above ωB97M-V's vertical ionisation energy. Its peak is 15% above that on Hartree–Fock's levels, and its rate at kT = 3 eV is 4% above theirs."}, "in_ωB97M-V": {"dipole_moment_D": 0.56, "mean_polarisability_Å³": 16.2}, "atoms_in_ωB97X-D3(BJ)_Å": "Ti 0.000 0.000 0.000; N -0.536 0.900 -1.624; H -0.247 0.664 -2.567; H -1.161 1.696 -1.686", "run_times": ["ωB97X-D3(BJ) relaxations of a neutral species, with its vibrations, and its single points in four functionals and with spin–orbit coupling, and its ions at that structure, its Hartree–Fock orbitals and its dipole in small fields, in PySCF (4 atoms): 405 s on 4 vCPUs (AMD EPYC).", "ωB97X-D3(BJ) single points of a neutral and its cation, with the neutral's Hartree–Fock orbitals and G0W0 levels, in PySCF (4 atoms): 25 s on 4 vCPUs (AMD EPYC)."]}